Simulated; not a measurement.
{"formula": "Pb3Zn3V2TeO14", "space_group": "P321", "property": "Bader charges", "method": {"name": "r²SCAN, with Bader's analysis of the density", "program": "our DFT code", "known_error": "In our tests on over 100 crystals, our DFT code's and VASP's mean charges of an element differed by 0.01 e in the median, and by about 0.3 e at most, in perchlorates, where our DFT code's match a calculation with all the electrons."}, "notes": ["Sites are numbered by element in the order of the structure's list, and are given only where an element's atoms differ by 0.05 e or more.", "A Bader charge is not an oxidation state: in a salt it's usually smaller, and in an alloy it also counts how the atoms share the space.", "Our own script averages the atoms' charges, and gives any maximum of the density on a bond between two like atoms of a non-metal or metalloid to those atoms.", "The values leave out spin–orbit coupling.", "The remaining notes are on the crystal's structure and ground state.", "In our tests on thirteen oxides of pentavalent V, the gap in r²SCAN was from 13% narrower than the measured one to 30% wider, and more often wider.", "With spin–orbit coupling a gap in r²SCAN is usually too narrow, so it needn't be nearer the real one than the gap without."], "values": {"mean_charges_e": {"Pb": 1.48, "Zn": 1.38, "V": 2.23, "Te": 3.44, "O": -1.18}, "charges_of_unlike_sites_e": {"O1": -1.07, "O2": -1.25, "O3": -1.14}, "mean_basin_volumes_Å3": {"Pb": 23.5, "Zn": 10.3, "V": 7.6, "Te": 8.4, "O": 15.0}}, "structure": {"cell": {"a": 8.637, "c": 5.189}, "sites": [["Pb", "3e", 0.393, 0, 0], ["Zn", "3f", 0.7572, 0, 0.5], ["V", "2d", "1/3", "2/3", 0.5492], ["Te", "1a", 0, 0, 0], ["O", "2d", "1/3", "2/3", 0.2263], ["O", "6g", 0.0873, 0.2101, 0.2131], ["O", "6g", 0.1917, 0.7355, 0.6714]], "relaxed_in": "r²SCAN", "starting_structure": "a measured one from the Crystallography Open Database"}, "ground_state": {"method": "r²SCAN", "program": "our DFT code", "energy_above_hull_meV_per_atom": 0, "magnetic_order": "none"}, "run_times": {"this_property": ["Our DFT code, r²SCAN single point with Bader charges (23 atoms, 144 k-points): 43 s on 4 vCPUs (AMD EPYC)."]}}